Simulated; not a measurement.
{"formula": "In2Se3", "space_group": "I4_1md", "property": "spin–orbit splittings at the band edges", "method": {"name": "r²SCAN with spin–orbit coupling", "program": "dft", "known_error": "In our tests on 11 semiconductors with no atom heavier than tellurium, r²SCAN's split-off energies were typically 5% under the measured ones (in Carrier and Wei, arXiv:cond-mat/0403409), while its gaps are usually too narrow, and its spin splittings have had only one test against measurement (Sakano et al., arXiv:1205.3005)."}, "notes": ["The bands, and so the gap, were made self-consistent with spin–orbit coupling, with no atom moved.", "The remaining notes are on the crystal's structure and ground state.", "The gap in r²SCAN+rVV10 is typically 20 to 30% too narrow, by our tests."], "caution": "The crystal's structure or ground state is in some doubt; see the notes after the results.", "structure": {"cell": {"a": 7.512, "c": 11.767}, "sites": [["In", "8b", 0, 0.2358, 0], ["Se", "4a", 0, 0, 0.616], ["Se", "8b", 0, 0.2417, 0.2204]], "relaxed_in": "r²SCAN+rVV10", "starting_structure": "a calculated one from the Alexandria database"}, "values": {"r²SCAN_gap_without_the_coupling_eV": 1.82, "r²SCAN_gap_with_the_coupling_eV": 1.73, "valence_top_at": "Γ", "conduction_bottom_at": "Γ", "valence_spin_splitting_meV": 0, "valence_spin_splitting_coefficient_α_eV_Å": "under 0.05", "conduction_spin_splitting_meV": 0, "conduction_spin_splitting_coefficient_α_eV_Å": "under 0.05"}, "measured": ["Measured on In2Se3 (α): band gap 1.35 eV.", "Measured on In2Se3 (α): band gap 1.2 eV."], "ground_state": {"method": "r²SCAN+rVV10", "program": "dft", "energy_above_hull_meV_per_atom": 46, "magnetic_order": "none"}, "notes_on_the_results": {"notes": ["Without the coupling, neither edge is a threefold level that lies clear of the other bands, so no split-off energy is given.", "Spins at the valence edge: the band's two branches lie within 1 meV of each other. Near Γ they have no splitting that is linear in k, or one with a coefficient under 0.05 eV Å.", "Spins at the conduction edge: the band's two branches lie within 1 meV of each other. Near Γ they have no splitting that is linear in k, or one with a coefficient under 0.05 eV Å. The fit gives about 0.042, which is too small to be resolved here.", "The remaining notes are on the crystal's structure and ground state.", "The crystal lies 46 meV per atom above another structure of this formula, one built by analogy with a form of In₂S₃, in space group I4_1/amd.", "Another structure of this formula, a measured one (COD 2106380) in space group P6_1, lies 42 meV per atom below the crystal."]}, "run_times": {"this_property": ["r²SCAN single point, 2 runs (10 atoms): 7 s (3×3×3 k-mesh) and 13 s (5×5×5 k-mesh) on 4 vCPUs (AMD EPYC).", "r²SCAN single point with band energies, 2 runs (10 atoms, 3×3×3 k-mesh): 8 s (bands at 3 k-points) and 27 s (bands at 42 k-points) on 4 vCPUs (AMD EPYC).", "r²SCAN+SOC single point with band energies (10 atoms, 3×3×3 k-mesh, with a search for the band edges over many further k-points): 48 s on 16 vCPUs (AMD EPYC).", "Together these used 16 vCPU-minutes."]}}